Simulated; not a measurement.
{"formula": "CoFeBr6", "space_group": "C2/m", "property": "Bader charges", "method": {"name": "r²SCAN+U+rVV10 (U = 2.3 eV on Co and 2.5 eV on Fe), with Bader's analysis of the density", "program": "our DFT code", "known_error": "In our tests on over 100 crystals, our DFT code's and VASP's mean charges of an element differed by 0.01 e in the median, and by about 0.3 e at most, in perchlorates, where our DFT code's match a calculation with all the electrons."}, "notes": ["A Bader charge is not an oxidation state: in a salt it's usually smaller, and in an alloy it also counts how the atoms share the space.", "Our own script averages the atoms' charges, and gives any maximum of the density on a bond between two like atoms of a non-metal or metalloid to those atoms.", "The remaining notes are on the crystal's structure and ground state.", "In our tests on five chlorides and bromides, the gap in r²SCAN with a U was up to 1.5 eV too narrow.", "r²SCAN+U+rVV10 can choose the wrong magnetic order, or give one to a crystal that really has none."], "structure": {"cell": {"a": 6.475, "b": 11.154, "c": 6.185, "beta": 89.5}, "sites": [["Co", "2a", 0, 0, 0], ["Fe", "2c", 0, 0, 0.5], ["Br", "4i", 0.3106, 0, 0.2444], ["Br", "8j", 0.156, 0.1566, 0.75]], "relaxed_in": "r²SCAN+U+rVV10 (U = 2.3 eV on Co and 2.5 eV on Fe)", "starting_structure": "a calculated one from the Alexandria database"}, "values": {"mean_charges_e": {"Co": 1.2, "Fe": 1.47, "Br": -0.44}, "mean_basin_volumes_Å3": {"Co": 10.4, "Fe": 10.1, "Br": 33.8}}, "ground_state": {"method": "r²SCAN+U+rVV10", "program": "our DFT code", "energy_above_hull_meV_per_atom": 133, "magnetic_order": "antiferromagnetic"}, "notes_on_the_results": {"notes": ["The remaining notes are on the crystal's structure and ground state.", "The crystal's structure is within 0.1 Å of space group P-31m."]}, "run_times": {"this_property": ["Our DFT code, r²SCAN+U+rVV10 single point with Bader charges (16 atoms, 90 k-points, spin-polarised): 37 s on 16 vCPUs (Intel Xeon)."]}}